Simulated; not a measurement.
{"formula": "MgZnMoO4", "space_group": "Imma", "property": "magnetic ground state among collinear orders", "method": {"name": "r²SCAN+U (U = 2.7 eV on Mo)", "program": "dft", "known_error": "On oxides and halides with a U in our tests, it told rightly whether a magnet has a net moment or is an antiferromagnet in 158 of 184, missed measured ordered moments by 0.3 μB on average, and gave an order to 10 of 11 that really have none. Its competing phases and elements may have used one too. Put on one zero, their energies agreed within 0.13 meV per atom in nine of ten, but about one magnetic run in fifty ended in another state."}, "notes": ["The moments are spins alone, and a site's is that within a sphere whose radius is about 0.4 of its atom's shortest bond. That holds only a third to three quarters of a 4d or 5d ion's spin.", "The gap in r²SCAN+U may be too narrow, but a U on Mo or W can also open a gap in a crystal that is really a metal."], "caution": "Some of these results are doubtful; see the notes after them.", "values": {"magnetic_order": "antiferromagnetic", "kind_of_order_is_decided_in_this_method": true, "net_moment_μB_per_formula_unit": 0.0, "site_moments_μB": {"Mo": [1.06, -1.06]}, "list_of_orders": [{"order": "the ground state's order (spins opposed in all of the Mo–Mo pairs at 3.09 Å, all at 5.20 Å and none at 5.99 Å)", "energy_meV_per_magnetic_atom": -57}, {"order": "spins opposed in all of the Mo–Mo pairs at 3.09 Å, half at 5.20 Å and all at 5.99 Å", "energy_meV_per_magnetic_atom": -57}, {"order": "spins opposed in all of the Mo–Mo pairs at 3.09 Å, none at 5.20 Å and none at 5.99 Å", "energy_meV_per_magnetic_atom": -54}, {"order": "spins opposed in half of the Mo–Mo pairs at 3.09 Å, half at 5.20 Å and all at 5.99 Å", "energy_meV_per_magnetic_atom": -31}, {"order": "parallel spins", "energy_meV_per_magnetic_atom": 0}]}, "structure": {"cell": {"a": 6.059, "b": 5.993, "c": 8.604}, "sites": [["Mg", "4c", 0.25, 0.25, 0.25], ["Zn", "4e", 0, 0.25, 0.6335], ["Mo", "4a", 0, 0, 0], ["O", "8h", 0, 0.0143, 0.2307], ["O", "8i", 0.2393, 0.25, 0.0073]], "relaxed_in": "r²SCAN+U (U = 2.7 eV on Mo)", "starting_structure": "a calculated one from the Alexandria database"}, "ground_state": {"method": "r²SCAN+U", "program": "dft", "energy_above_hull_meV_per_atom": 17}, "notes_on_the_results": {"notes": ["By their coarse meshes of k-points, the list's energies can be several meV off.", "Spins are opposed in all of the Mo–Mo pairs at 3.00 Å. The spins form alternating (011) layers, 2.5 Å apart.", "This is the lowest state found from 11 collinear starts. The list's distances and energies, per Mo, are from rougher runs with fewer k-points, on the structure relaxed from parallel spins. With the two compared states relaxed and with the full k-points, this state lies 98 meV per Mo below parallel spins. The list leaves out further states, from −31 up.", "The electrons with a U may settle in several states, and this is the lowest that a search found in this cell.", "A U works against bonds between atoms of Mo or W, and favours moments in their place: in our tests with r²SCAN, it removed the pairs of MoO₂'s measured structure, and took the real La₂Mo₂O₇ from 9 to 67 meV per atom above the hull. Here such atoms have moments and lie near enough to bond, so those moments, the structure and any gap may be false, and the crystal may seem more stable than it is."]}}